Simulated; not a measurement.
{"formula": "CaNb2O6", "space_group": "Pbcn", "property": "permittivity and refractive index", "units": {}, "notes": ["The starting structure is a measured one from the Crystallography Open Database, with 36 atoms in the primitive cell.", "A method without structure_from relaxed the crystal itself. Its time sums all of its runs on this crystal, with any search of magnetic orders. A method with structure_from starts from that ground state, whose runs its time leaves out, and so does one with relaxed_again_from, which then relaxes the crystal by its own method. Runs on elements and free atoms, which many crystals share, are mostly left out too. Machines differ, so like runs' times can differ severalfold. K-points are counted before symmetry."], "notes_on_several_methods": [{"methods": ["B3LYP", "HSE06, on the structure from HSE06", "HSE06+D3", "HSEsol", "PBE0", "r²SCAN0", "r²SCANh"], "note": "The force constants come from a coarser k-mesh than usual, and are corrected by the change that r²SCAN shows between the two."}], "caution": "Some of these results are doubtful; see the notes after them.", "calculated": {"the local density approximation": [{"method": "LDA", "program": "dft", "structure_from": "LDA", "calculation": "the dielectric response", "qualified_as": {"refractive index": "of the electrons alone, at long wavelengths", "birefringence": "of the electrons alone, at long wavelengths; in size"}, "values": {"static permittivity": 18.8, "electronic permittivity": 4.85, "refractive index": 2.2, "birefringence": 0.123}, "details": {"static permittivity": "a mean over directions, with 18.1 along a, 16.2 along b and 22.1 along c of the calculated Pbcn cell", "electronic permittivity": "a mean over directions, with 4.64 along a, 4.72 along b and 5.18 along c of the calculated Pbcn cell", "refractive index": "a mean over directions, with 2.15 along a, 2.17 along b and 2.28 along c of the calculated Pbcn cell"}, "vCPU_hours": 2.6, "longest_run": "LDA DFPT Γ-point phonons, permittivity and Born charges with their ground state (36 atoms, 24 k-points, 96-point k-mesh for the field's response in a reduced basis): 9.9 min on 16 vCPUs (Intel Xeon)"}], "GGAs": [{"method": "BLYP", "program": "dft", "structure_from": "BLYP", "calculation": "the dielectric response", "qualified_as": {"refractive index": "of the electrons alone, at long wavelengths", "birefringence": "of the electrons alone, at long wavelengths; in size"}, "values": {"static permittivity": 21.8, "electronic permittivity": 4.55, "refractive index": 2.13, "birefringence": 0.161}, "details": {"static permittivity": "a mean over directions, with 17.4 along a, 19.4 along b and 28.5 along c of the calculated Pbcn cell", "electronic permittivity": "a mean over directions, with 4.31 along a, 4.34 along b and 5 along c of the calculated Pbcn cell", "refractive index": "a mean over directions, with 2.08 along a, 2.08 along b and 2.24 along c of the calculated Pbcn cell"}, "vCPU_hours": 2.3, "longest_run": "BLYP DFPT Γ-point phonons, permittivity and Born charges with their ground state (36 atoms, 24 k-points, 96-point k-mesh for the field's response in a reduced basis): 8.7 min on 16 vCPUs (AMD EPYC)"}, {"method": "PBE", "program": "dft", "structure_from": "PBE", "calculation": "the dielectric response", "qualified_as": {"refractive index": "of the electrons alone, at long wavelengths", "birefringence": "of the electrons alone, at long wavelengths; in size"}, "values": {"static permittivity": 21.6, "electronic permittivity": 4.63, "refractive index": 2.15, "birefringence": 0.15}, "details": {"static permittivity": "a mean over directions, with 19.3 along a, 18.8 along b and 26.9 along c of the calculated Pbcn cell", "electronic permittivity": "a mean over directions, with 4.4 along a, 4.44 along b and 5.05 along c of the calculated Pbcn cell", "refractive index": "a mean over directions, with 2.1 along a, 2.11 along b and 2.25 along c of the calculated Pbcn cell"}, "vCPU_hours": 1.9, "longest_run": "PBE DFPT Γ-point phonons, permittivity and Born charges with their ground state (36 atoms, 24 k-points, 96-point k-mesh for the field's response in a reduced basis): 7.0 min on 16 vCPUs (AMD EPYC)"}, {"method": "PBEsol", "program": "dft", "structure_from": "PBEsol", "calculation": "the dielectric response", "qualified_as": {"refractive index": "of the electrons alone, at long wavelengths", "birefringence": "of the electrons alone, at long wavelengths; in size"}, "values": {"static permittivity": 20.3, "electronic permittivity": 4.77, "refractive index": 2.18, "birefringence": 0.136}, "details": {"static permittivity": "a mean over directions, with 19.6 along a, 17.4 along b and 24 along c of the calculated Pbcn cell", "electronic permittivity": "a mean over directions, with 4.55 along a, 4.61 along b and 5.14 along c of the calculated Pbcn cell", "refractive index": "a mean over directions, with 2.13 along a, 2.15 along b and 2.27 along c of the calculated Pbcn cell"}, "vCPU_hours": 2.1, "longest_run": "PBEsol DFPT Γ-point phonons, permittivity and Born charges with their ground state (36 atoms, 24 k-points, 96-point k-mesh for the field's response in a reduced basis): 7.9 min on 16 vCPUs (AMD EPYC)"}, {"method": "PBEsol", "program": "dft", "structure_from": "r²SCAN", "calculation": "the electrons' response", "qualified_as": {"electronic permittivity": "on the structure from r²SCAN", "refractive index": "on the structure from r²SCAN, of the electrons alone, at long wavelengths", "birefringence": "on the structure from r²SCAN, of the electrons alone, at long wavelengths; in size"}, "values": {"electronic permittivity": 4.73, "refractive index": 2.18, "birefringence": 0.135}, "details": {"electronic permittivity": "a mean over directions, with 4.52 along a, 4.57 along b and 5.11 along c of the calculated Pbcn cell", "refractive index": "a mean over directions, with 2.13 along a, 2.14 along b and 2.26 along c of the calculated Pbcn cell"}, "vCPU_hours": 0.5, "longest_run": "PBEsol DFPT permittivity and Born charges with their ground state (36 atoms, 24 k-points, 96-point k-mesh for the field's response in a reduced basis): 1.8 min on 16 vCPUs (AMD EPYC)"}, {"method": "revPBE", "program": "dft", "structure_from": "revPBE", "calculation": "the dielectric response", "qualified_as": {"refractive index": "of the electrons alone, at long wavelengths", "birefringence": "of the electrons alone, at long wavelengths; in size"}, "values": {"static permittivity": 23.1, "electronic permittivity": 4.55, "refractive index": 2.13, "birefringence": 0.158}, "details": {"static permittivity": "a mean over directions, with 20 along a, 20.2 along b and 29.1 along c of the calculated Pbcn cell", "electronic permittivity": "a mean over directions, with 4.32 along a, 4.34 along b and 5 along c of the calculated Pbcn cell", "refractive index": "a mean over directions, with 2.08 along a, 2.08 along b and 2.24 along c of the calculated Pbcn cell"}, "vCPU_hours": 2.4, "longest_run": "revPBE DFPT Γ-point phonons, permittivity and Born charges with their ground state (36 atoms, 24 k-points, 96-point k-mesh for the field's response in a reduced basis): 8.8 min on 16 vCPUs (AMD EPYC)"}, {"method": "RPBE", "program": "dft", "structure_from": "RPBE", "calculation": "the dielectric response", "qualified_as": {"refractive index": "of the electrons alone, at long wavelengths", "birefringence": "of the electrons alone, at long wavelengths; in size"}, "values": {"static permittivity": 23.6, "electronic permittivity": 4.52, "refractive index": 2.13, "birefringence": 0.16}, "details": {"static permittivity": "a mean over directions, with 20.2 along a, 20.7 along b and 29.9 along c of the calculated Pbcn cell", "electronic permittivity": "a mean over directions, with 4.29 along a, 4.3 along b and 4.98 along c of the calculated Pbcn cell", "refractive index": "a mean over directions, with 2.07 along a, 2.07 along b and 2.23 along c of the calculated Pbcn cell"}, "vCPU_hours": 5.0, "longest_run": "RPBE DFPT Γ-point phonons, permittivity and Born charges with their ground state (36 atoms, 24 k-points, 96-point k-mesh for the field's response in a reduced basis): 19 min on 16 vCPUs (Intel Xeon)"}], "GGAs with dispersion forces": [{"method": "PBE+D3", "program": "dft", "structure_from": "PBE+D3", "calculation": "the dielectric response", "qualified_as": {"refractive index": "of the electrons alone, at long wavelengths", "birefringence": "of the electrons alone, at long wavelengths; in size"}, "values": {"static permittivity": 20.4, "electronic permittivity": 4.69, "refractive index": 2.17, "birefringence": 0.138}, "details": {"static permittivity": "a mean over directions, with 19.4 along a, 17.3 along b and 24.6 along c of the calculated Pbcn cell", "electronic permittivity": "a mean over directions, with 4.48 along a, 4.53 along b and 5.08 along c of the calculated Pbcn cell", "refractive index": "a mean over directions, with 2.12 along a, 2.13 along b and 2.25 along c of the calculated Pbcn cell"}, "vCPU_hours": 2.3, "longest_run": "PBE+D3 DFPT Γ-point phonons, permittivity and Born charges with their ground state (36 atoms, 24 k-points, 96-point k-mesh for the field's response in a reduced basis): 8.7 min on 16 vCPUs (AMD EPYC)"}, {"method": "revPBE+D3", "program": "dft", "structure_from": "revPBE+D3", "calculation": "the dielectric response", "qualified_as": {"refractive index": "of the electrons alone, at long wavelengths", "birefringence": "of the electrons alone, at long wavelengths; in size"}, "values": {"static permittivity": 20.5, "electronic permittivity": 4.67, "refractive index": 2.16, "birefringence": 0.138}, "details": {"static permittivity": "a mean over directions, with 19.6 along a, 17.2 along b and 24.6 along c of the calculated Pbcn cell", "electronic permittivity": "a mean over directions, with 4.45 along a, 4.5 along b and 5.05 along c of the calculated Pbcn cell", "refractive index": "a mean over directions, with 2.11 along a, 2.12 along b and 2.25 along c of the calculated Pbcn cell"}, "vCPU_hours": 2.7, "longest_run": "revPBE+D3 DFPT Γ-point phonons, permittivity and Born charges with their ground state (36 atoms, 24 k-points, 96-point k-mesh for the field's response in a reduced basis): 10 min on 16 vCPUs (AMD EPYC)"}], "meta-GGAs": [{"method": "r²SCAN", "program": "dft", "structure_from": "r²SCAN", "calculation": "the dielectric response", "qualified_as": {"refractive index": "of the electrons alone, at long wavelengths", "birefringence": "of the electrons alone, at long wavelengths; in size"}, "values": {"static permittivity": 19.1, "electronic permittivity": 4.37, "refractive index": 2.09, "birefringence": 0.122}, "details": {"static permittivity": "a mean over directions, with 17.7 along a, 16.3 along b and 23.2 along c of the calculated Pbcn cell", "electronic permittivity": "a mean over directions, with 4.19 along a, 4.22 along b and 4.7 along c of the calculated Pbcn cell", "refractive index": "a mean over directions, with 2.05 along a, 2.06 along b and 2.17 along c of the calculated Pbcn cell"}, "vCPU_hours": 2.6, "longest_run": "r²SCAN DFPT Γ-point phonons, permittivity and Born charges with their ground state (36 atoms, 24 k-points, 96-point k-mesh for the field's response in a reduced basis): 9.7 min on 16 vCPUs (AMD EPYC)"}, {"method": "r²SCAN", "program": "dft", "structure_from": "r²SCAN+rVV10", "calculation": "the dielectric response", "qualified_as": {"refractive index": "of the electrons alone, at long wavelengths", "birefringence": "of the electrons alone, at long wavelengths; in size"}, "values": {"electronic permittivity": 4.41, "refractive index": 2.1, "birefringence": 0.117}, "details": {"electronic permittivity": "a mean over directions, with 4.23 along a, 4.27 along b and 4.72 along c of the calculated Pbcn cell", "refractive index": "a mean over directions, with 2.06 along a, 2.07 along b and 2.17 along c of the calculated Pbcn cell"}, "vCPU_hours": 11, "longest_run": "r²SCAN+rVV10 finite-difference Γ-point phonons with their ground state (36 atoms, 24 k-points): 34 min on 16 vCPUs (AMD EPYC)", "time_is_shared_with": ["r²SCAN+rVV10"]}, {"method": "r²SCAN", "program": "dft", "structure_from": "r²SCAN+D4", "calculation": "the dielectric response", "qualified_as": {"refractive index": "of the electrons alone, at long wavelengths", "birefringence": "of the electrons alone, at long wavelengths; in size"}, "values": {"electronic permittivity": 4.39, "refractive index": 2.1, "birefringence": 0.119}, "details": {"electronic permittivity": "a mean over directions, with 4.21 along a, 4.25 along b and 4.71 along c of the calculated Pbcn cell", "refractive index": "a mean over directions, with 2.05 along a, 2.06 along b and 2.17 along c of the calculated Pbcn cell"}, "vCPU_hours": 3.6, "longest_run": "r²SCAN DFPT permittivity and Born charges with their ground state (36 atoms, 24 k-points, 96-point k-mesh for the field's response in a reduced basis): 7.8 min on 16 vCPUs (Intel Xeon)", "time_is_shared_with": ["r²SCAN+D4"]}, {"method": "r²SCAN with independent particles and r²SCAN's gap", "program": "dft", "structure_from": "r²SCAN", "calculation": "an absorption spectrum", "qualified_as": {"electronic permittivity": "a mean over directions"}, "values": {"electronic permittivity": 4.85}, "vCPU_hours": 1.6, "longest_run": "r²SCAN single point with independent-particle optics (36 atoms, 40 k-points, 161 empty bands): 22 min on 4 vCPUs (AMD EPYC)", "time_is_shared_with": ["r²SCAN with independent particles and r²SCAN's gap, at 589 nm", "r²SCAN with independent particles and r²SCAN's gap, at long wavelengths"]}, {"method": "r²SCAN with independent particles and r²SCAN's gap, at 589 nm", "program": "dft", "structure_from": "r²SCAN", "calculation": "an absorption spectrum", "qualified_as": {"refractive index": "a mean over directions", "birefringence": "in size"}, "values": {"refractive index": 2.28, "birefringence": 0.0939}, "vCPU_hours": 1.6, "longest_run": "r²SCAN single point with independent-particle optics (36 atoms, 40 k-points, 161 empty bands): 22 min on 4 vCPUs (AMD EPYC)", "time_is_shared_with": ["r²SCAN with independent particles and r²SCAN's gap", "r²SCAN with independent particles and r²SCAN's gap, at long wavelengths"]}, {"method": "r²SCAN with independent particles and r²SCAN's gap, at long wavelengths", "program": "dft", "structure_from": "r²SCAN", "calculation": "an absorption spectrum", "qualified_as": {"refractive index": "a mean over directions", "birefringence": "in size"}, "values": {"refractive index": 2.2, "birefringence": 0.0802}, "vCPU_hours": 1.6, "longest_run": "r²SCAN single point with independent-particle optics (36 atoms, 40 k-points, 161 empty bands): 22 min on 4 vCPUs (AMD EPYC)", "time_is_shared_with": ["r²SCAN with independent particles and r²SCAN's gap", "r²SCAN with independent particles and r²SCAN's gap, at 589 nm"]}, {"method": "r²SCAN+D3", "program": "dft", "structure_from": "r²SCAN+D3", "calculation": "the dielectric response", "qualified_as": {"refractive index": "of the electrons alone, at long wavelengths", "birefringence": "of the electrons alone, at long wavelengths; in size"}, "values": {"static permittivity": 18.5, "electronic permittivity": 4.4, "refractive index": 2.1, "birefringence": 0.117}, "details": {"static permittivity": "a mean over directions, with 17.2 along a, 15.7 along b and 22.5 along c of the calculated Pbcn cell", "electronic permittivity": "a mean over directions, with 4.22 along a, 4.26 along b and 4.72 along c of the calculated Pbcn cell", "refractive index": "a mean over directions, with 2.05 along a, 2.06 along b and 2.17 along c of the calculated Pbcn cell"}, "vCPU_hours": 3.1, "longest_run": "r²SCAN+D3 DFPT Γ-point phonons, permittivity and Born charges with their ground state (36 atoms, 24 k-points, 96-point k-mesh for the field's response in a reduced basis): 12 min on 16 vCPUs (AMD EPYC)"}, {"method": "r²SCAN+D4", "program": "dft", "structure_from": "r²SCAN+D4", "calculation": "the dielectric response", "values": {"static permittivity": 18.7}, "details": {"static permittivity": "a mean over directions, with 17.5 along a, 15.9 along b and 22.7 along c of the calculated Pbcn cell"}, "vCPU_hours": 3.6, "longest_run": "r²SCAN DFPT permittivity and Born charges with their ground state (36 atoms, 24 k-points, 96-point k-mesh for the field's response in a reduced basis): 7.8 min on 16 vCPUs (Intel Xeon)", "time_is_shared_with": ["r²SCAN"]}, {"method": "r²SCAN+rVV10", "program": "dft", "structure_from": "r²SCAN+rVV10", "calculation": "the dielectric response", "values": {"static permittivity": 18.3}, "details": {"static permittivity": "a mean over directions, with 17.1 along a, 15.6 along b and 22.3 along c of the calculated Pbcn cell"}, "vCPU_hours": 11, "longest_run": "r²SCAN+rVV10 finite-difference Γ-point phonons with their ground state (36 atoms, 24 k-points): 34 min on 16 vCPUs (AMD EPYC)", "time_is_shared_with": ["r²SCAN"]}], "hybrid functionals": [{"method": "B3LYP", "program": "dft", "structure_from": "B3LYP", "calculation": "the dielectric response", "qualified_as": {"refractive index": "of the electrons alone, at long wavelengths", "birefringence": "of the electrons alone, at long wavelengths; in size"}, "caution": "Some of these results are doubtful; see the notes after them.", "values": {"static permittivity": 19.5, "electronic permittivity": 4.07, "refractive index": 2.02, "birefringence": 0.119}, "details": {"static permittivity": "a mean over directions, with 16.2 along a, 17.5 along b and 24.8 along c of the calculated Pbcn cell", "electronic permittivity": "a mean over directions, with 3.91 along a, 3.93 along b and 4.39 along c of the calculated Pbcn cell", "refractive index": "a mean over directions, with 1.98 along a, 1.98 along b and 2.1 along c of the calculated Pbcn cell"}, "vCPU_hours": 24, "longest_run": "B3LYP DFPT Γ-point phonons with their ground state (36 atoms, 12 k-points): 25 min on 32 vCPUs (AMD EPYC)"}, {"method": "HSE06", "program": "dft", "structure_from": "HSE06", "calculation": "the dielectric response", "qualified_as": {"refractive index": "of the electrons alone, at long wavelengths", "birefringence": "of the electrons alone, at long wavelengths; in size"}, "caution": "Some of these results are doubtful; see the notes after them.", "values": {"static permittivity": 19.2, "electronic permittivity": 4.07, "refractive index": 2.02, "birefringence": 0.106}, "details": {"static permittivity": "a mean over directions, with 17.4 along a, 16.8 along b and 23.3 along c of the calculated Pbcn cell", "electronic permittivity": "a mean over directions, with 3.92 along a, 3.94 along b and 4.35 along c of the calculated Pbcn cell", "refractive index": "a mean over directions, with 1.98 along a, 1.99 along b and 2.09 along c of the calculated Pbcn cell"}, "vCPU_hours": 26, "longest_run": "HSE06 DFPT Γ-point phonons with their ground state (36 atoms, 12 k-points): 29 min on 32 vCPUs (Intel Xeon)"}, {"method": "HSE06", "program": "dft", "structure_from": "r²SCAN", "calculation": "the electrons' response", "qualified_as": {"electronic permittivity": "on the structure from r²SCAN", "refractive index": "on the structure from r²SCAN, of the electrons alone, at long wavelengths", "birefringence": "on the structure from r²SCAN, of the electrons alone, at long wavelengths; in size"}, "caution": "Some of these results are doubtful; see the notes after them.", "values": {"electronic permittivity": 4.12, "refractive index": 2.03, "birefringence": 0.102}, "details": {"electronic permittivity": "a mean over directions, with 3.97 along a, 4 along b and 4.39 along c of the calculated Pbcn cell", "refractive index": "a mean over directions, with 1.99 along a, 2 along b and 2.09 along c of the calculated Pbcn cell"}, "vCPU_hours": 7.2, "longest_run": "HSE06 DFPT permittivity and Born charges with their ground state (36 atoms, 9 k-points): 19 min on 16 vCPUs (AMD EPYC)"}, {"method": "HSE06+D3", "program": "dft", "structure_from": "HSE06+D3", "calculation": "the dielectric response", "qualified_as": {"refractive index": "of the electrons alone, at long wavelengths", "birefringence": "of the electrons alone, at long wavelengths; in size"}, "caution": "Some of these results are doubtful; see the notes after them.", "values": {"static permittivity": 17.7, "electronic permittivity": 4.13, "refractive index": 2.03, "birefringence": 0.0944}, "details": {"static permittivity": "a mean over directions, with 16.7 along a, 15.3 along b and 21.2 along c of the calculated Pbcn cell", "electronic permittivity": "a mean over directions, with 3.99 along a, 4.03 along b and 4.38 along c of the calculated Pbcn cell", "refractive index": "a mean over directions, with 2 along a, 2.01 along b and 2.09 along c of the calculated Pbcn cell"}, "vCPU_hours": 24, "longest_run": "HSE06+D3 DFPT Γ-point phonons with their ground state (36 atoms, 12 k-points): 27 min on 32 vCPUs (AMD EPYC)"}, {"method": "HSEsol", "program": "dft", "structure_from": "HSEsol", "calculation": "the dielectric response", "qualified_as": {"refractive index": "of the electrons alone, at long wavelengths", "birefringence": "of the electrons alone, at long wavelengths; in size"}, "caution": "Some of these results are doubtful; see the notes after them.", "values": {"static permittivity": 18.2, "electronic permittivity": 4.15, "refractive index": 2.04, "birefringence": 0.0981}, "details": {"static permittivity": "a mean over directions, with 17.2 along a, 15.8 along b and 21.6 along c of the calculated Pbcn cell", "electronic permittivity": "a mean over directions, with 4 along a, 4.04 along b and 4.41 along c of the calculated Pbcn cell", "refractive index": "a mean over directions, with 2 along a, 2.01 along b and 2.1 along c of the calculated Pbcn cell"}, "vCPU_hours": 57, "longest_run": "HSEsol DFPT Γ-point phonons with their ground state (36 atoms, 12 k-points): 87 min on 32 vCPUs (Intel Xeon)"}, {"method": "PBE0", "program": "dft", "structure_from": "PBE0", "calculation": "the dielectric response", "qualified_as": {"refractive index": "of the electrons alone, at long wavelengths", "birefringence": "of the electrons alone, at long wavelengths; in size"}, "values": {"static permittivity": 19.1, "electronic permittivity": 4.05, "refractive index": 2.01, "birefringence": 0.103}, "details": {"static permittivity": "a mean over directions, with 17.3 along a, 16.7 along b and 23.1 along c of the calculated Pbcn cell", "electronic permittivity": "a mean over directions, with 3.9 along a, 3.92 along b and 4.31 along c of the calculated Pbcn cell", "refractive index": "a mean over directions, with 1.97 along a, 1.98 along b and 2.08 along c of the calculated Pbcn cell"}, "vCPU_hours": 29, "longest_run": "PBE0 DFPT Γ-point phonons with their ground state (36 atoms, 12 k-points): 45 min on 32 vCPUs (Intel Xeon)"}, {"method": "r²SCAN with independent particles and HSE06's gap", "program": "dft", "structure_from": "r²SCAN", "calculation": "an absorption spectrum", "qualified_as": {"electronic permittivity": "a mean over directions"}, "values": {"electronic permittivity": 4.39}, "vCPU_hours": 1.7, "longest_run": "r²SCAN single point with independent-particle optics (36 atoms, 40 k-points, 161 empty bands): 12 min on 4 vCPUs (AMD EPYC)", "time_is_shared_with": ["r²SCAN with independent particles and HSE06's gap, at 589 nm", "r²SCAN with independent particles and HSE06's gap, at long wavelengths"]}, {"method": "r²SCAN with independent particles and HSE06's gap, at 589 nm", "program": "dft", "structure_from": "r²SCAN", "calculation": "an absorption spectrum", "qualified_as": {"refractive index": "a mean over directions", "birefringence": "in size"}, "values": {"refractive index": 2.15, "birefringence": 0.0763}, "vCPU_hours": 1.7, "longest_run": "r²SCAN single point with independent-particle optics (36 atoms, 40 k-points, 161 empty bands): 12 min on 4 vCPUs (AMD EPYC)", "time_is_shared_with": ["r²SCAN with independent particles and HSE06's gap", "r²SCAN with independent particles and HSE06's gap, at long wavelengths"]}, {"method": "r²SCAN with independent particles and HSE06's gap, at long wavelengths", "program": "dft", "structure_from": "r²SCAN", "calculation": "an absorption spectrum", "qualified_as": {"refractive index": "a mean over directions", "birefringence": "in size"}, "values": {"refractive index": 2.1, "birefringence": 0.0687}, "vCPU_hours": 1.7, "longest_run": "r²SCAN single point with independent-particle optics (36 atoms, 40 k-points, 161 empty bands): 12 min on 4 vCPUs (AMD EPYC)", "time_is_shared_with": ["r²SCAN with independent particles and HSE06's gap", "r²SCAN with independent particles and HSE06's gap, at 589 nm"]}, {"method": "r²SCAN0", "program": "dft", "structure_from": "r²SCAN0", "calculation": "the dielectric response", "qualified_as": {"refractive index": "of the electrons alone, at long wavelengths", "birefringence": "of the electrons alone, at long wavelengths; in size"}, "values": {"static permittivity": 17.5, "electronic permittivity": 3.93, "refractive index": 1.98, "birefringence": 0.0897}, "details": {"static permittivity": "a mean over directions, with 16.2 along a, 15.2 along b and 21.3 along c of the calculated Pbcn cell", "electronic permittivity": "a mean over directions, with 3.8 along a, 3.82 along b and 4.16 along c of the calculated Pbcn cell", "refractive index": "a mean over directions, with 1.95 along a, 1.96 along b and 2.04 along c of the calculated Pbcn cell"}, "vCPU_hours": 37, "longest_run": "r²SCAN0 DFPT Γ-point phonons with their ground state (36 atoms, 12 k-points): 59 min on 32 vCPUs (Intel Xeon)"}, {"method": "r²SCANh", "program": "dft", "structure_from": "r²SCANh", "calculation": "the dielectric response", "qualified_as": {"refractive index": "of the electrons alone, at long wavelengths", "birefringence": "of the electrons alone, at long wavelengths; in size"}, "caution": "Some of these results are doubtful; see the notes after them.", "values": {"static permittivity": 18.4, "electronic permittivity": 4.18, "refractive index": 2.04, "birefringence": 0.107}, "details": {"static permittivity": "a mean over directions, with 17 along a, 15.8 along b and 22.3 along c of the calculated Pbcn cell", "electronic permittivity": "a mean over directions, with 4.02 along a, 4.05 along b and 4.46 along c of the calculated Pbcn cell", "refractive index": "a mean over directions, with 2.01 along a, 2.01 along b and 2.11 along c of the calculated Pbcn cell"}, "vCPU_hours": 44, "longest_run": "r²SCANh DFPT Γ-point phonons with their ground state (36 atoms, 12 k-points): 64 min on 32 vCPUs (Intel Xeon)"}], "GW and the Bethe–Salpeter equation": [{"method": "r²SCAN with independent particles and G₀W₀'s gap", "program": "dft", "structure_from": "r²SCAN", "calculation": "an absorption spectrum", "qualified_as": {"electronic permittivity": "a mean over directions"}, "values": {"electronic permittivity": 4.23}, "vCPU_hours": 47, "longest_run": "r²SCAN single point with independent-particle optics (36 atoms, 40 k-points, 161 empty bands): 24 min on 4 vCPUs (AMD EPYC)", "time_is_shared_with": ["r²SCAN with independent particles and G₀W₀'s gap, at 589 nm", "r²SCAN with independent particles and G₀W₀'s gap, at long wavelengths"]}, {"method": "r²SCAN with independent particles and G₀W₀'s gap, at 589 nm", "program": "dft", "structure_from": "r²SCAN", "calculation": "an absorption spectrum", "qualified_as": {"refractive index": "a mean over directions", "birefringence": "in size"}, "notes": ["A shift to G₀W₀'s gap, with no excitons to draw the absorption back down, tends to make the index and its dispersion too low, most where the gap is wide."], "values": {"refractive index": 2.1, "birefringence": 0.071}, "vCPU_hours": 47, "longest_run": "r²SCAN single point with independent-particle optics (36 atoms, 40 k-points, 161 empty bands): 24 min on 4 vCPUs (AMD EPYC)", "time_is_shared_with": ["r²SCAN with independent particles and G₀W₀'s gap", "r²SCAN with independent particles and G₀W₀'s gap, at long wavelengths"]}, {"method": "r²SCAN with independent particles and G₀W₀'s gap, at long wavelengths", "program": "dft", "structure_from": "r²SCAN", "calculation": "an absorption spectrum", "qualified_as": {"refractive index": "a mean over directions", "birefringence": "in size"}, "notes": ["A shift to G₀W₀'s gap, with no excitons to draw the absorption back down, tends to make the index and its dispersion too low, most where the gap is wide."], "values": {"refractive index": 2.06, "birefringence": 0.0649}, "vCPU_hours": 47, "longest_run": "r²SCAN single point with independent-particle optics (36 atoms, 40 k-points, 161 empty bands): 24 min on 4 vCPUs (AMD EPYC)", "time_is_shared_with": ["r²SCAN with independent particles and G₀W₀'s gap", "r²SCAN with independent particles and G₀W₀'s gap, at 589 nm"]}]}, "notes_on_the_results": {"notes_on_several_methods": [{"methods": ["B3LYP", "HSE06", "HSE06+D3", "HSEsol", "r²SCANh"], "note": "The field's k-mesh was a little too coarse. So the response is corrected by two thirds of the change that r²SCAN shows from that mesh to a converged one, since HSE06's electronic permittivity changed by about that share in our tests."}]}}